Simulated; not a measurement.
{"formula": "KPdPaS3", "space_group": "Cmcm", "property": "band gap", "method": {"name": "HSE06, without phonons or spin–orbit coupling, but for the values that name the coupling", "program": "dft", "known_error": "In our three tests on gaps that end in an empty f level, HSE06 without spin–orbit coupling lay 0 to 1.1 eV above the measured optical gap."}, "notes": ["HSE06's band edges were sought on its k-mesh, at points where the ground state's bands lie at or near their edges, and where its own levels pointed to a narrower gap. So a place that symmetry doesn't fix is usually taken from those bands, and is only rough.", "The change that spin–orbit coupling makes to the gap is from HSE06 made self-consistent with it.", "Coordinates of k are in the reciprocal axes of the conventional cell.", "The remaining notes are on the crystal's structure and ground state.", "Few compounds of Pa have been made, so a missing competing phase is likelier than usual."], "values": {"band_gap_eV": 1.59, "gap_type": "indirect", "valence_top_at": "zone-boundary point k = (0, 1, 0)", "conduction_bottom_at": "near k = (0.33, 1, 0)", "least_direct_gap_eV": 1.71, "least_direct_gap_at": "zone-boundary point k = (0, 1, 0)", "band_gap_with_spin_orbit_eV": 1.4, "least_direct_gap_with_spin_orbit_eV": 1.54}, "structure": {"cell": {"a": 4.014, "b": 13.942, "c": 10.185}, "sites": [["K", "4c", 0, 0.2563, 0.25], ["Pd", "4c", 0, 0.5377, 0.25], ["Pa", "4a", 0, 0, 0], ["S", "4c", 0, 0.9363, 0.25], ["S", "8f", 0, 0.3743, 0.5458]], "relaxed_in": "r²SCAN", "starting_structure": "a calculated one from the Alexandria database"}, "ground_state": {"method": "r²SCAN", "program": "dft", "energy_above_hull_meV_per_atom": 0, "band_gap_eV": 0.77, "band_gap_with_spin_orbit_eV": 0.57, "magnetic_order": "none"}, "run_times": {"this_property": ["HSE06 single point with band energies, 2 runs (12 atoms): 94 s (20 k-points, bands at 2 k-points) and 2.4 min (81 k-points, bands at 5 k-points) on 16 vCPUs.", "HSE06+SOC single point with band energies (12 atoms, 20 k-points, bands at 2 k-points): 8.8 min on 16 vCPUs (Intel Xeon).", "Together these used 3.4 vCPU-hours."]}}